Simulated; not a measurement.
{"formula": "Ba3ZnSb2O9", "space_group": "P6_3/mmc", "property": "a calculation that gave no result", "of": {"calculation": "a search for hops in a learned potential", "settings": {"ion": "O", "by": "interstitial"}}, "method": {"name": "a search for hops in a learned potential, for the crystal as relaxed in r²SCAN", "program": "UPET 0.3.1, and the DFT code"}, "notes": ["The remaining notes are on the crystal's structure and ground state.", "The gap in r²SCAN is typically 20 to 30% too narrow, by our tests."], "structure": {"cell": {"a": 5.865, "c": 14.493}, "sites": [["Ba", "2b", 0, 0, 0.25], ["Ba", "4f", "1/3", "2/3", 0.088], ["Zn", "2a", 0, 0, 0], ["Sb", "4f", "1/3", "2/3", 0.6516], ["O", "6h", 0.5185, 0.037, 0.25], ["O", "12k", 0.1693, 0.3386, 0.5841]], "relaxed_in": "r²SCAN", "starting_structure": "a measured one from the Crystallography Open Database"}, "ground_state": {"method": "r²SCAN", "program": "dft", "energy_above_hull_meV_per_atom": 0, "magnetic_order": "none"}, "notes_on_the_results": {"notes": ["No barrier is given for interstitial O, since the search in the learned potential failed to reach the saddle of a hop that may decide the barrier, and a second search, in PET-OMat, gave no sound path either. So DFT had no sound path to calculate. The search ran in the learned potential PET-MAD, in a supercell of 90 atoms that repeats every 10.2 Å, with the crystal's lattice held. The interstitial and its saddles were then relaxed again in a cell of 270 atoms (17.6 Å), whose energies are given. The potential has no notion of charge. The interstitial can rest in several forms. Form A is at (0.01, 0.45, 0.20), with 1 Sb at 2.07 Å and 1 O at 1.43 Å. Form B, which is 0.01 eV higher, is a pair of O atoms 1.43 Å apart that share one O1 site. Form C, which is 0.34 eV higher, is at (0.45, 0.13, 0.07), with 1 Sb at 1.97 Å and 1 O at 1.46 Å. Form D, which is 0.41 eV higher, is at (0.32, 0.08, 0.03), with 1 Zn at 1.95 Å and 1 O at 1.45 Å. Form E is 0.50 eV higher. Energies are counted from the interstitial's lowest form. The interstitial's lowest hops are one from form A to form A, in which 2 atoms move together, by 0.78 and 0.78 Å, with its saddle at 0.07 eV; one from form A to form B, of 0.77 Å, at 0.07 eV; one from form B to form D, in which 3 atoms move, but not in step, by 2.29, 0.85 and 0.76 Å, at 0.57 eV; one from form A to form D, in which 2 atoms move, but not in step, by 2.27 and 0.85 Å, at 0.58 eV; one from form C to form D, in which 2 atoms move together, by 0.85 and 0.82 Å, at 0.59 eV. Of 80 candidate hops, 22 were followed to a saddle. The search dropped 18 of the 80 beforehand, for lying over about 5 eV halfway or for sliding to another resting place. As the potential relaxes them, without DFT, the hops that it followed to a saddle cross the crystal in the ab plane at 0.63 eV, which is at best an upper limit. That figure doesn't count as a value. As the potential relaxes it, a form of the interstitial has equivalent places 0.6 Å apart, which the search counts as one. No saddle was sought for the step between them, so if the path needs that step, the barrier may be higher. Halfway along, and roughly relaxed by the potential in the smaller cell, 2 hops whose saddles weren't reached lie at 0.43 eV and 0.51 eV. The search broke down there, so that is no result. The search was then repeated with PET-OMat as the potential. As the potential relaxes them, without DFT, the hops that it followed to a saddle cross the crystal along a, or along a like direction in a separate row at 0.97 eV, which is at best an upper limit. That figure doesn't count as a value. As the potential relaxes it, a form of the interstitial has equivalent places 0.7 Å apart, which the search counts as one. No saddle was sought for the step between them, so if the path needs that step, the barrier may be higher. Halfway along, and roughly relaxed by the potential in the smaller cell, 3 hops whose saddles weren't reached lie at 0.19 eV, 0.45 eV and 0.49 eV. The search broke down there, so that is no result. Every barrier, place, length and energy here, but the perfect crystal's, comes from structures that the learned potential relaxed and DFT didn't. Fixed settings of the search for hops, unless a run says otherwise: BFGS relaxes the defect's forms to 0.015 eV/Å or for 150 steps, whichever comes first. Each hop is first relaxed halfway along, in up to 5 of the roomiest ways past the atoms in between. Only hops that may bear on a barrier, and a few more, get a band, by one of those ways. Another way gets one only if its middle lies below that band's top, so a lower way can be missed. A band starts with 5 to 9 images between its ends, and has springs of 1 eV/Å² and the improved tangent. FIRE moves it to 0.3 eV/Å or for 25 steps, and then, with its top image climbing and looser limits for the others, to 0.04 eV/Å or for 80 steps. A band that passes a resting place is split there. A top image that hasn't settled is then moved on its own, by BFGS. A hop is given up if its ends relax to other places, if over 0.12 eV/Å is left on its top image, or if an atom jumps over 2.2 Å between images. In a larger cell BFGS relaxes each form and saddle to 0.01 eV/Å or for 110 steps, with a saddle kept from moving along its unstable mode, or along its band if none is found. It counts as lost there if its fastest atom's distance to one of its 4 nearest neighbours changes by over 0.3 Å. Any band still running 120 minutes into the search is stopped, and so is any relaxation at 180 minutes. Fixed settings of the denser bands in PET-MAD: up to 12 hops that still have no saddle, and may decide the easiest path or the barrier that was asked for, get such bands from two starts, and keep the lower. Those have 7 to 35 images between their ends, whatever number the run has set, and springs of 5 eV/Å². FIRE moves them whole for up to 250 steps, and only then do their top images climb, by BFGS. They are given up 220 minutes into the search, and in this potential the search's other two limits on time are 180 minutes longer than usual. Within one search, any second potential only recalculates the energies, with no atom moved, and its figures aren't given here."]}, "run_times": {"this_calculation": ["The learned potential PET-MAD, relaxations and nudged elastic bands for an interstitial's hops, then single points of the smaller cell in PET-OMat (91 atoms, at least 22 paths, minima and saddles relaxed again with 271 atoms): 4.4 h on 16 vCPUs (Intel Xeon).", "The learned potential PET-OMat, relaxations and nudged elastic bands for an interstitial's hops, then single points of the smaller cell in PET-MAD (91 atoms, at least 31 paths, minima and saddles relaxed again with 271 atoms): 3.8 h on 16 vCPUs (Intel Xeon).", "Together these used 131 vCPU-hours."]}}